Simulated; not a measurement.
{"formula": "HfGeTe", "space_group": "P4/nmm", "property": "phonon-limited electrical resistivity", "method": {"name": "An attempt at harmonic phonons and their coupling to the electrons by linear response in PBEsol, with spin–orbit coupling, and then at the Boltzmann equation, whose result our own script scales to the converged plasma energy", "program": "dft"}, "notes": ["The second relaxation has no spin–orbit coupling.", "It's in PBEsol since we don't run r²SCAN's linear response with spin–orbit coupling."], "caution": "Some of these results are doubtful; see the notes after them.", "values": {"resistivity_300K_microohm_cm": null}, "structure": {"origin_choice": 2, "cell": {"a": 3.731, "c": 10.238}, "sites": [["Hf", "2c", 0.25, 0.25, 0.2075], ["Ge", "2a", 0.75, 0.25, 0], ["Te", "2c", 0.25, 0.25, 0.6617]], "relaxed_in": "r²SCAN", "starting_structure": "a measured one from the Crystallography Open Database"}, "ground_state": {"method": "r²SCAN", "program": "dft", "energy_above_hull_meV_per_atom": 0, "magnetic_order": "none"}, "notes_on_the_results": {"notes": ["No value is given. PBEsol relaxes it to a rather different crystal.", "The run's numbers follow all the same. They may be far off.", "The DFT code relaxed the crystal again in PBEsol, where its volume is 12.8% smaller, its cell's proportions change by 25% and its atoms move by up to 0.43 Å. Linear response gave its harmonic phonons and their coupling to the electrons, with spin–orbit coupling, on a mesh that stands for a supercell 12 Å wide. The electrons' smearing of 0.4 eV, with which the phonons were calculated, can hide a weak charge-density wave. For the sums over the Fermi surface, the phonons and their coupling were interpolated onto a much denser mesh.", "By the Boltzmann equation, phonons give a perfect crystal 33.7 μΩ cm at 300 K, as the inverse of its mean conductivity. It is 25.0 in the plane of a and b, and 109 along c.", "Carriers, in PBEsol: a plasma energy of 2.31 eV, 0.15 states per eV per atom at the Fermi level, and a root mean square speed of 0.53 × 10⁶ m/s. The plasma energy is a root mean square over directions. It is 2.69 in the plane of a and b, and 1.28 along c. The density of states is averaged over much less than 0.1 eV, and a mean over that range differs from it.", "Scattering: λ = 0.17, and λ_tr = 0.18 with each collision counted by how much it turns the current. Half of λ_tr comes from phonons under 17.5 meV. The lifetime, by Drude's formula, is 27.1 fs.", "In μΩ cm, the resistivity is 1207 λ_tr over the square of the plasma energy in eV, times 0.96 for how fully 300 K excites the phonons, and times 0.86 for the rest: the current favours the states that scatter least, and the bands change within kT of the Fermi level. With only the temperature and the phonons' excitation changed, as in Ziman's formula, it rises by 0.360% per K at 300 K, and falls to 5.31 μΩ cm at 77 K, where that formula errs high. Half of the resistivity at 77 K comes from phonons under 14.9 meV.", "The mean free path, weighted by the current, is 14.6 nm. A square wire 8 nm wide along a, the best of three directions at right angles, would have 75.1 μΩ cm, if its walls scatter every electron diffusely. Wires in other directions may differ: in our two tests on cubic metals, they gave up to 7% more in NiAl, and about twice as much in ReO₃.", "By Drude's formula, the resistivity is scaled from the plasma energy on the Fermi surface's mesh to the converged one. The mean free path isn't scaled, and its change with the mesh isn't given. With an eighth of the points on the mesh for the Fermi surface, the resistivity comes out 2% lower, and the wire's differs by 1%. The full mesh's density of states is within 3% of the converged one. The phonons' own mesh wasn't refined. At q = (0.5, 0, 0), q = (0.5, 0, 0.5), q = (0.5, 0.5, 0) and q = (0.5, 0.5, 0.5) in the reciprocal axes of the cell that is given, where a distortion would double the primitive cell, the phonons are merely interpolated, so an instability there could be missed.", "The remaining notes are on the crystal's structure and ground state.", "The crystal's relaxation moved far from the starting structure.", "Its volume ends 12% larger and its cell's c ends 20% longer than in the measured structure from which it began, which is beyond the usual error."], "on_the_method": {"known_error": "In our tests on 16 heavy metals it gave 0.6 to 1.3 times the measured resistivities, and typically 0.85 times. Those runs had passed the checks that this one failed."}}, "run_times": {"this_property": ["PBEsol single point, 2 runs (6 atoms): 7 s (72 k-points) and 10 s (648 k-points) on 4 vCPUs (Intel Xeon).", "PBEsol relaxation, 3 runs (6 atoms): from 15 s (648 k-points, 4 steps) to 24 s (256 k-points, 11 steps) on 4 vCPUs (Intel Xeon), summing to 57 s.", "PBEsol+SOC DFPT electron–phonon coupling with its ground state, Boltzmann resistivity and Eliashberg equations (6 atoms, 486 k-points, 18-point q-mesh, 9,216-point fine k- and q-mesh): 52 min on 60 vCPUs (Intel Xeon).", "Together these used 52 vCPU-hours."]}}